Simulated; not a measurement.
{"formula": "Sr2CoN", "space_group": "P4/mmm", "property": "relaxed structure and formation energy", "method": {"name": "r²SCAN+rVV10", "program": "dft", "known_error": "On compounds with a large volume per atom in our tests, it missed measured formation enthalpies by 0.06 eV per atom and volumes by 1.7% on average. Its competing phases and elements may have used any of our builds. Put on one zero, their energies agreed within 0.13 meV per atom in nine of ten, but about one magnetic run in fifty ended in another state."}, "notes": ["A learned potential took the relaxation's first steps, and DFT finished it. No distortion of lower symmetry was looked for, except any that an order of spins or orbitals brings, so the crystal may be unstable against one.", "The hull is built from a list of measured and predicted phases of these elements, in the same method. Most of those were relaxed by a learned potential and then loosely by DFT, which in a few left the potential's cell as it was.", "In our tests the cohesive energies of 22 transition metals missed by 0.4 eV per atom on average, and a compound carries its elements' errors in proportion.", "The states at the Fermi level are averaged over about 0.1 eV.", "Our list of phases has no other structure of this formula, so none was compared.", "Without a U, r²SCAN+rVV10 may turn an insulating nitride with moments into a metal: in our tests HSE06 opened a gap of over 0.3 eV in 12 of 40 such metals.", "r²SCAN+rVV10 can give a metal moments that are too large, or that the real one lacks, and can choose the wrong order.", "r²SCAN puts the magnetic metals Cr, Fe and Co too low in energy beside many of their compounds, so this crystal's energy above the hull may be too high."], "values": {"formation_energy_eV_per_atom": -0.44, "energy_above_hull_meV_per_atom": 103, "cohesive_energy_eV_per_atom": 3.86, "band_gap_eV": 0.0, "states_at_fermi_level_per_eV_per_atom": 0.51, "unenhanced_sommerfeld_coefficient_mJ_per_K2_per_mol_of_atoms": 1.21, "density_g_per_cm3": 4.12, "volume_Å3_per_atom": 25.02, "magnetic_order": "antiferromagnetic", "kind_of_order_is_decided_in_this_method": true, "net_moment_μB_per_formula_unit": 0.0, "dimensions_of_bonding": 3, "is_polar": false, "nearest_neighbours_Å": {"Co–N": 1.78, "Sr–N": 2.65}, "neighbours": {"Sr": "2 N at 2.65 Å (180° apart) and 4 Co at 3.19 Å", "Co": "2 N at 1.78 Å (180° apart) and 8 Sr at 3.19 Å", "N": "2 Co at 1.78 Å (180° apart) and 4 Sr at 2.65 Å [NCo₂Sr₄ octahedron]"}, "shortest_distances_of_other_pairs_Å": {"Sr–Sr": 3.55, "Co–Co": 3.55}, "lowest_mixture_of_other_formulas": [{"formula": "Sr2N", "space_group": "R-3m", "share_of_atoms": 0.75, "formation_energy_eV_per_atom": -0.724, "structure_is_from": "the Materials Project"}, {"formula": "Co", "share_of_atoms": 0.25}], "energy_above_that_mixture_meV_per_atom": 103}, "structure": {"cell": {"a": 5.308, "c": 3.552}, "sites": [["Sr", "2e", 0, 0.5, 0.5], ["Co", "1a", 0, 0, 0], ["N", "1b", 0, 0, 0.5]], "relaxed_in": "r²SCAN+rVV10", "before_relaxation": {"source": "a calculated one from the Alexandria database", "space_group": "P4/mmm", "cell": {"a": 5.343, "c": 3.555}, "sites": [["Sr", "2e", 0, 0.5, 0.5], ["Co", "1a", 0, 0, 0], ["N", "1b", 0, 0, 0.5]]}}, "notes_on_the_results": {"notes": ["The formation energy is relative to fcc Sr (ferromagnetic in r²SCAN+rVV10, unlike the real metal; the moments lower that metal by about 8 meV per Sr atom), ferromagnetic fcc Co (lower in r²SCAN+rVV10 than its usual form) and N₂ molecules.", "The relaxed crystal is itself among the listed phases, one from Alexandria."]}, "run_times": {"relaxation_and_ground_state": ["The learned potential PET-OMat, first guess at the structure, which DFT may not use (4 atoms): 8 s on 4 vCPUs (AMD EPYC).", "r²SCAN+rVV10 single point, 8 runs: from 6 s (4 atoms, 432 k-points, light settings) to 15 s (8 atoms, 216 k-points, spin-polarised, light settings) on 4 vCPUs (AMD EPYC), summing to 79 s.", "r²SCAN+rVV10 single point, 7 runs (spin-polarised): from 6 s (8 atoms, 216 k-points, light settings) to 52 s (16 atoms, 720 k-points) on 16 vCPUs (AMD EPYC), summing to 2.0 min.", "r²SCAN+rVV10 relaxation (4 atoms, 350 k-points, spin-polarised, 5 steps): 10 s on 4 vCPUs (AMD EPYC).", "r²SCAN+rVV10 relaxation, 7 runs (spin-polarised): from 10 s (8 atoms, 192 k-points, 5 steps) to 26 s (16 atoms, 96 k-points, 6 steps) on 16 vCPUs (AMD EPYC), summing to 1.8 min.", "r²SCAN+rVV10 single point with band energies (8 atoms, 1,440 k-points, bands at 231 k-points, spin-polarised): 32 s on 16 vCPUs (AMD EPYC).", "Together these used 76 vCPU-minutes."]}}